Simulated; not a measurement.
{"formula": "Ti4MnRu5", "space_group": "P4/mmm", "property": "relaxed structure and formation energy", "method": {"name": "r²SCAN", "program": "dft", "known_error": "On magnetic metals in our tests, it missed measured formation enthalpies by 0.08 eV per atom and volumes by 2% on average. Its competing phases and elements may have used any of our builds. Put on one zero, their energies agreed within 0.13 meV per atom in nine of ten, but about one magnetic run in fifty ended in another state."}, "notes": ["A learned potential took the relaxation's first steps, and DFT finished it. No distortion of lower symmetry was looked for, except any that an order of spins or orbitals brings, so the crystal may be unstable against one.", "The hull is built from a list of measured and predicted phases of these elements, in the same method. Most of those were relaxed by a learned potential and then loosely by DFT, which in a few left the potential's cell as it was.", "In our tests the cohesive energies of 22 transition metals missed by 0.4 eV per atom on average, and a compound carries its elements' errors in proportion.", "The states at the Fermi level are averaged over about 0.1 eV.", "A label such as Ti1 counts that element's sites, in the structure's order.", "The formation energy is relative to ω-Ti (lower in r²SCAN than its usual form), antiferromagnetic δ-Mn (lower in r²SCAN than its usual form) and hcp Ru.", "Our list of phases has no other structure of this formula, so none was compared.", "A non-collinear magnetic order, of which none was calculated, may be lower.", "r²SCAN can give a metal moments that are too large, or that the real one lacks, and can choose the wrong order."], "caution": "Some of these results are doubtful; see the notes after them.", "values": {"formation_energy_eV_per_atom": -0.689, "energy_above_hull_meV_per_atom": 6, "cohesive_energy_eV_per_atom": 6.03, "band_gap_eV": 0.0, "states_at_fermi_level_per_eV_per_atom": 0.35, "unenhanced_sommerfeld_coefficient_mJ_per_K2_per_mol_of_atoms": 0.83, "density_g_per_cm3": 8.72, "volume_Å3_per_atom": 14.31, "magnetic_order": "antiferromagnetic", "kind_of_order_is_decided_in_this_method": true, "net_moment_μB_per_formula_unit": 0.0, "dimensions_of_bonding": 3, "is_polar": false, "nearest_neighbours_Å": {"Ti–Ru": 2.59, "Mn–Ru": 2.67}, "neighbours": {"Ti1": "8 Ru (4 at 2.59 and 4 at 2.69 Å), 1 Mn at 2.98 Å and 5 Ti (4 at 3.06 and 1 at 3.09 Å)", "Ti2": "8 Ru (4 at 2.63 and 4 at 2.66 Å) and 6 Ti (4 at 3.06, 1 at 3.09 and 1 at 3.10 Å)", "Mn": "8 Ru at 2.67 Å, 2 Ti at 2.98 Å and 4 Mn at 3.06 Å", "Ru1": "8 Ti at 2.66 Å and 6 Ru (2 at 3.04 and 4 at 3.06 Å)", "Ru2": "4 Ti at 2.59 Å, 4 Mn at 2.67 Å and 6 Ru (1 at 3.02, 4 at 3.06 and 1 at 3.13 Å)", "Ru3": "8 Ti (4 at 2.63 and 4 at 2.69 Å) and 6 Ru (1 at 3.02, 1 at 3.04 and 4 at 3.06 Å)"}, "lowest_mixture_of_other_formulas": [{"formula": "TiRu", "space_group": "Pm-3m", "share_of_atoms": 0.8, "formation_energy_eV_per_atom": -0.839, "structure_is_from": "the Materials Project"}, {"formula": "MnRu", "space_group": "Pm-3m", "share_of_atoms": 0.2, "formation_energy_eV_per_atom": -0.122, "structure_is_by_analogy": true}], "energy_above_that_mixture_meV_per_atom": 6}, "structure": {"cell": {"a": 3.063, "c": 15.25}, "sites": [["Ti", "2g", 0, 0, 0.1957], ["Ti", "2g", 0, 0, 0.3985], ["Mn", "1a", 0, 0, 0], ["Ru", "1d", 0.5, 0.5, 0.5], ["Ru", "2h", 0.5, 0.5, 0.1025], ["Ru", "2h", 0.5, 0.5, 0.3004]], "relaxed_in": "r²SCAN", "before_relaxation": {"source": "a calculated one from the Alexandria database", "space_group": "P4/mmm", "cell": {"a": 3.079, "c": 15.29}, "sites": [["Ti", "2g", 0, 0, 0.1949], ["Ti", "2g", 0, 0, 0.3983], ["Mn", "1a", 0, 0, 0], ["Ru", "1d", 0.5, 0.5, 0.5], ["Ru", "2h", 0.5, 0.5, 0.1004], ["Ru", "2h", 0.5, 0.5, 0.2994]]}}, "notes_on_the_results": {"notes": ["In its magnetic order, a distortion shifts atoms by up to 0.02 Å, which is averaged out in the structure that is given."]}, "run_times": {"relaxation_and_ground_state": ["The learned potential PET-OMat, first guess at the structure, which DFT may not use (10 atoms): 8 s on 4 vCPUs (AMD EPYC).", "r²SCAN single point, 5 runs (10 atoms, spin-polarised): from 12 s (64 k-points) to 26 s (512 k-points, light settings) on 4 vCPUs (AMD EPYC), summing to 87 s.", "r²SCAN single point, 10 runs (spin-polarised): from 12 s (20 atoms, 196 k-points, light settings) to 87 s (40 atoms, 180 k-points) on 16 vCPUs (AMD EPYC), summing to 5.6 min.", "r²SCAN relaxation, 3 runs (spin-polarised): from 17 s (10 atoms, 288 k-points, 6 steps) to 2.9 min (40 atoms, 180 k-points, 4 steps) on 16 vCPUs (AMD EPYC), summing to 4.7 min.", "r²SCAN single point with band energies (40 atoms, 180 k-points, bands at 114 k-points, spin-polarised): 3.2 min on 16 vCPUs (AMD EPYC).", "Together these used 3.7 vCPU-hours."]}}